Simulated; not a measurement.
{"reaction": "[Ba(C₆H₅O₂)(H₂O)₈]⁺ ⇌ [Ba(C₆H₄O₂)(H₂O)₆] + 2 H₂O + H⁺", "what": "Loss of a proton from Ba(II) with 1 × catecholate, at a net charge of +1", "ligand": {"name": "catecholate", "as_a_neutral_molecule": "C₆H₆O₂", "SMILES_without_its_movable_protons,_and_with_its_donors_numbered": "[O-:1]c1ccccc1[O-:2]"}, "about": "An equilibrium in water at 25 °C and infinite dilution, of the sort that decides what wet etches, cleans and polishes dissolve and keep in solution. A complex here has one central atom, and is given in its lowest form found, with whatever number of bound waters that has. Ions and ligands are crossed to fill series, so many of these species would really precipitate, polymerise or react further, or form too slowly to be seen, and none of that is considered.", "series": ["Loss of a proton from M(II) with 1 × catecholate, at a net charge of +1", "Loss of a proton from Ba(II) with 1 × L, at a net charge of +1", "Loss of a proton from Ba(II) with n × catecholate, at a net charge of +3 − 2n", "Loss of a proton from Ba(II) with 1 × catecholate, at a net charge of q"], "method": {"solvent": "There are two models of the water, both inside a continuum. The fuller one gives each solute 12 explicit outer waters, beyond any that are bound to its centre. The other has no outer waters. The continuum has no hydrogen bonds, and hydrates small or highly charged ions too weakly, so without outer waters a reaction that neutralises charge is often too favourable by many powers of ten.", "structures": "The learned potential OrbMol-v2, with a cheap continuum and corrections from DFT, searched the number of bound waters, the donors, the protons' places, the shape and the conformation. The lowest forms were then relaxed in B3LYP-D4 by PySCF, in C-PCM water with SMD's radii, with def2-SVP on H to F, def2-TZVP on heavier atoms (less the main groups' f functions), and diffuse functions on N, chalcogens and halogens. They were ranked by their free energy in ωB97M-V, the main method, less 8 kJ/mol for each bound water, which is our estimate of its gain from outer waters. The lowest was given outer waters, as were any close second and any likely form with one or two more bound waters, which may last only among outer ones. The lowest of those was then taken, by that method and the potential's vibrations, or by DFT's own where those were in doubt. It's used in every method. The model with no outer waters uses the form from which that cluster was begun, which needn't be its own lowest. Except under its clusters, a species is described below as it is with no outer waters.", "outer_waters": "The learned potential searched about 250 arrangements of the outer waters on that form, and B3LYP-D4 relaxed the whole of the likeliest cluster in which the solute keeps its protons and ligands. Its vibrations are from one-sided differences of DFT's forces, less the potential's estimate of their anharmonic error. A solute X has the chemical potential of X(H₂O)₁₂, less that of (H₂O)₁₂ at a twelfth of the liquid's concentration. One minimum so stands for the liquid's many arrangements. Bound waters may come off as it relaxes, which leaves more than 12 outer ones, and those further ones are subtracted at water's own chemical potential. The solute's conformation isn't searched again among the waters, so it may keep an inner hydrogen bond that they would really open. A free ligand, or an ion with only water's ligands, usually has the mean of two or three independent searches. Any CCSD(T) value with outer waters is ωB97M-V's, plus what CCSD(T) changes in the reaction without them, in which each proton is for this counted as H₃O⁺ less H₂O. There is none if a species has another form among the waters.", "free_energies": "All methods share the terms for nuclear motion: a rigid rotor with B3LYP-D4's unscaled harmonic vibrations, from differences of its forces, with Grimme's free-rotor entropy for modes under about 100 cm⁻¹. Small imaginary wavenumbers, which waters' nearly free turns often give, count as real. The terms include the spin's multiplicity and the symmetry number, which for a complex and its clusters is that of its donors on the nearest ideal polyhedron, halved if it's chiral and its ligand isn't. A linear complex has the whole molecule's, if that is larger. Other forms, conformers and orbital degeneracy aren't counted. Solutes are at 1 mol/L, and water is the pure liquid.", "energies": "Final energies are single points by PySCF, in the def2-TZVPD basis with density fitting, in SMD's continuum of water at 25 °C, with SMD18's radii for Br and I and at least 2 Å for each metal. Elements past Kr have def2's scalar-relativistic core potentials, and there is no other relativity, no spin–orbit coupling and no counterpoise correction. The second continuum is C-PCM, with 1.2 times the van der Waals radii (1.32 Å for H, and at least 2.4 Å for metals) and no surface tensions. The values in a vacuum are on the same structures. There most ions with two or more negative charges don't bind their last electrons, which only the basis holds in. Ba's radius in SMD is set to 2.68 Å, from Mantina and colleagues (doi:10.1021/jp8111556), in place of PySCF's default of 2.49 Å.", "water": "With outer waters, a water molecule's chemical potential is the step from (H₂O)₁₂ to (H₂O)₁₃, by the means of about 16 searches of each. Without them, it's that of one molecule in the continuum, at 55.34 mol/L.", "protons": "With outer waters, the proton's chemical potential is calculated, as the step from (H₂O)₁₂ to H⁺(H₂O)₁₂. Without them it isn't calculated: its hydration free energy is −1112.5 kJ/mol, which Tissandier and colleagues derived from measurements (as given by Kelly, Cramer and Truhlar, J. Phys. Chem. B 111, 408).", "properties": "Charges, spins and Wiberg's bond orders are of ωB97M-V's orbitals in SMD, in intrinsic atomic orbitals that are built on the free atoms' Hartree–Fock orbitals. The frontier levels are that calculation's too, where the lowest empty one is often a diffuse state, and the dipole is about the centre of mass.", "tests": "Of 464 species that were searched again with twice the starts, 13 came out over 14 kJ/mol lower with outer waters, which is 2.5 powers of ten in a constant, and 13 as much higher. The largest fall was 25 kJ/mol. Of 925 searches of outer waters on ions that had several, 1 ended over 25 kJ/mol above their middle one, or the lower of two. Such a stray is left out, but wouldn't be noticed in a complex with a ligand, which nearly always has only one. In 189 reactions with no outer waters, ωB97M-V/def2-QZVPPD was 2.9 kJ/mol from the main method on average (4.2% of their free energies' mean size). In 189 reactions with no outer waters, ωB97M-V by Psi4 was 0.9 kJ/mol from the main method on average (1.3% of their free energies' mean size).", "runs": "The runs below include those on rival forms, whose warnings needn't apply to the forms that are used."}, "results": [{"model": "with 12 outer waters", "equation": "[Ba(C₆H₅O₂)(H₂O)₈]⁺ ⇌ [Ba(C₆H₄O₂)(H₂O)₆] + 2 H₂O + H⁺", "known_error": "Against 183 pKa values of complexes and oxoacids that were measured, or follow from measured constants, ωB97M-V's values with 12 outer waters were 1.6 powers of ten off on average (26% of their mean size), with a mean error of −0.3. The other methods' average misses were: PBE0-D3(BJ) 2.2, r²SCAN-D4 2.6, CCSD(T) 2.1 (on 81). Between like-charged cases that differ only in the ion or the ligand, the 1548 changes were off by 55% of their measured mean size, and 90% of the 1221 of a power of ten or more had the right sign. Within one oxidation state, the 563 changes were off by 80% of their measured mean size, and 85% of the 362 of a power of ten or more had the right sign. The check of ωB97M-V, whose marks were 2 powers of ten, 50% and 85%, was missed. For the 50 with this case's charges, the mean error was −0.1, with a standard deviation of 2.5. For the 4 with this ion, the mean error was −0.5. Too few have this ligand to give an error for those.", "scatter": "Independent searches of one solute's outer waters scatter by about 6 kJ/mol, which here is a standard deviation of about 1.4 in the value.", "pKa": {"ωB97M-V": 12.3, "PBE0-D3(BJ)": 9.3, "r²SCAN-D4": 9.9}, "agreement": "The 3 methods agree in sign, and span 3.0, or 24% of ωB97M-V's value. They share the structures and the model of the water, whose errors aren't in that spread."}, {"model": "with no outer waters", "equation": "[Ba(C₆H₅O₂)(H₂O)₈]⁺ ⇌ [Ba(C₆H₄O₂)(H₂O)₆] + 2 H₂O + H⁺", "known_error": "Against 184 pKa values of complexes and oxoacids that were measured, or follow from measured constants, ωB97M-V's values with no outer waters were 3.7 powers of ten off on average (61% of their mean size), with a mean error of −1.6. The other methods' average misses were: PBE0-D3(BJ) 3.7, r²SCAN-D4 3.6, LC-ωPBE-D3(BJ) 3.8, CCSD(T) 4.3 (on 98). Between like-charged cases that differ only in the ion or the ligand, the 1583 changes were off by 91% of their measured mean size, and 87% of the 1256 of a power of ten or more had the right sign. Within one oxidation state, the 564 changes were off by 118% of their measured mean size, and 85% of the 363 of a power of ten or more had the right sign. The check of ωB97M-V, whose marks were 2 powers of ten, 50% and 85%, was missed. For the 50 with this case's charges, the mean error was −2.6, with a standard deviation of 3.1. For the 4 with this ion, the mean error was −2.1. Too few have this ligand to give an error for those.", "pKa": {"ωB97M-V": 10.3, "PBE0-D3(BJ)": 11.7, "r²SCAN-D4": 10.8, "LC-ωPBE-D3(BJ)": 11.7}, "agreement": "The 4 methods agree in sign, and span 1.4, or 14% of ωB97M-V's value. They share the structures and the model of the water, whose errors aren't in that spread.", "in_another_continuum": {"ωB97M-V in C-PCM": 11.7}}], "free_energy's_parts_kJ_per_mol": {"ωB97M-V energy in a vacuum": 1222.4, "ωB97M-V SMD solvation": 58.2, "the protons' cited hydration": -1112.5, "B3LYP-D4 nuclear motion, with spin and symmetry": -109.5, "total with no outer waters": 58.6, "ωB97M-V change to the model with outer waters": 11.3, "total with 12 outer waters": 70.0}, "species": [{"species": "[Ba(C₆H₅O₂)(H₂O)₈]⁺", "spin": "singlet", "coordination_number": 9, "shape": "capped square antiprismatic", "bonds_to_the_centre": [{"donor": "phenolic O of C₆H₅O₂", "B3LYP-D4_lengths_Å": [2.687], "ωB97M-V_bond_orders": [0.06]}, {"donor": "H₂O", "B3LYP-D4_lengths_Å": [2.837, 2.838, 2.859, 2.885, 2.902, 2.902, 2.915, 2.943], "ωB97M-V_bond_orders": [0.04, 0.04, 0.04, 0.04, 0.04, 0.03, 0.03, 0.03]}], "ωB97M-V_charges_e": {"Ba": 1.82, "C₆H₅O₂": -0.95, "H₂O, on average": 0.02}, "the_ligands'_movable_protons_are_on": {"phenolic O": 1}, "most_positive_proton": {"on": "O", "ωB97M-V_charge_e": 0.422, "B3LYP-D4_bond_length_Å": 0.97}, "ωB97M-V_levels_eV": {"highest filled": -7.488, "lowest empty": 0.286}, "ωB97M-V_dipole_D": 16.95, "ωB97M-V_SMD_solvation_energy_kJ_per_mol": -362.3, "B3LYP-D4_zero_point_energy_kJ_per_mol": 747.9, "symmetry_number": 1, "searched": {"relaxations by the learned potential": 176, "constitutions ranked by DFT": 24, "forms that DFT began to relax": 9}, "other_forms": [{"form": "[Ba(C₆H₅O₂)(H₂O)₇]⁺", "spin": "singlet", "shape": "dodecahedral", "donors": {"phenolic O of C₆H₅O₂": 1, "H₂O": 7}, "the_ligands'_movable_protons_are_on": {"phenolic O": 1}, "free_energy_above_it_with_no_outer_waters_kJ_per_mol": {"ωB97M-V": -9.3, "PBE0-D3(BJ)": -11.5, "r²SCAN-D4": -8.4, "LC-ωPBE-D3(BJ)": -16.2}}, {"form": "[Ba(C₆H₅O₂)(H₂O)₆]⁺", "spin": "singlet", "shape": "pentagonal bipyramidal", "donors": {"phenolic O of C₆H₅O₂": 1, "H₂O": 6}, "the_ligands'_movable_protons_are_on": {"phenolic O": 1}, "free_energy_above_it_with_no_outer_waters_kJ_per_mol": {"ωB97M-V": -4.5, "PBE0-D3(BJ)": -6.4, "r²SCAN-D4": -0.1, "LC-ωPBE-D3(BJ)": -13.1}}], "B3LYP-D4_harmonic_wavenumbers_cm⁻¹": "22i 22 26 35 38 38 48 52 52 60 65 72 74 77 92 97 101 102 113 131 140 144 150 154 159 161 169 180 184 188 194 198 203 209 224 227 230 244 251 257 294 297 301 309 313 315 323 326 333 369 475 480 482 486 547 568 575 591 598 754 766 783 825 867 871 944 986 1044 1095 1141 1157 1222 1278 1321 1379 1481 1520 1561 1570 1575 1576 1576 1578 1581 1595 1606 1645 3159 3172 3177 3193 3522 3593 3654 3662 3698 3766 3766 3768 3770 3818 3821 3824 3830 3845 3845 3846 3849", "B3LYP-D4_atoms_Å": "Ba 0.000 0.000 0.000; O -2.606 3.047 -0.290; C -3.190 2.355 -1.328; C -3.717 3.055 -2.407; C -4.286 2.361 -3.490; C -4.314 0.965 -3.468; C -3.781 0.259 -2.378; C -3.200 0.927 -1.271; O -2.657 0.313 -0.244; H -3.678 4.148 -2.399; H -4.699 2.916 -4.336; H -4.755 0.412 -4.302; H -3.812 -0.834 -2.358; O -0.598 0.011 -2.796; O 0.156 2.790 -0.924; O 1.855 -1.624 1.498; O -0.454 -2.716 -0.682; O -0.845 -1.437 2.376; O 2.304 -0.317 -1.628; O 1.932 1.906 1.064; O -1.131 1.876 1.904; H -2.351 2.416 0.419; H -1.555 0.111 -2.955; H -0.326 -0.724 -3.367; H -0.741 3.159 -0.796; H 0.388 2.986 -1.844; H 1.222 -1.798 2.218; H 2.653 -1.288 1.933; H -0.044 -3.432 -0.173; H -1.364 -3.014 -0.836; H -1.188 -0.968 3.152; H -1.423 -2.210 2.279; H 2.395 0.128 -2.485; H 3.202 -0.342 -1.265; H 2.878 1.830 0.870; H 1.596 2.575 0.436; H -0.599 2.581 2.305; H -1.690 1.545 2.625", "forms_compared_with_outer_waters": {"about": "Each is from its own search, and as DFT left it. Their free energies are by ωB97M-V and the learned potential's vibrations, and are unsure by about 10 kJ/mol. ", "forms": [{"form": "[Ba(C₆H₅O₂)(H₂O)₈]⁺", "spin": "singlet", "shape": "capped square antiprismatic", "donors": {"phenolic O of C₆H₅O₂": 1, "H₂O": 8}, "the_ligands'_movable_protons_are_on": {"phenolic O": 1}, "free_energy_kJ_per_mol": 0}, {"form": "[Ba(C₆H₅O₂)(H₂O)₇]⁺", "spin": "singlet", "shape": "square antiprismatic", "donors": {"phenolic O of C₆H₅O₂": 1, "H₂O": 7}, "the_ligands'_movable_protons_are_on": {"phenolic O": 1}, "free_energy_kJ_per_mol": 15}]}, "its_clusters_with_outer_waters": [{"hydrogen_bonds_given_to_the_outer_waters": 13, "hydrogen_bonds_taken_from_them": 7, "ωB97M-V_charge_on_them_e": 0.22, "B3LYP-D4_bonds_to_the_centre_Å": {"phenolic O of C₆H₅O₂": [2.79], "H₂O": [2.826, 2.876, 2.903, 2.907, 2.908, 2.908, 2.948, 2.963]}, "ωB97M-V_chemical_potential_less_that_with_no_outer_waters_kJ_per_mol": -18.4}], "the_first_cluster's_B3LYP-D4_atoms_Å": "Ba 0.000 0.000 0.000; O -2.269 3.226 -0.443; C -3.055 2.517 -1.318; C -3.579 3.188 -2.421; C -4.361 2.507 -3.364; C -4.612 1.145 -3.189; C -4.085 0.468 -2.080; C -3.293 1.128 -1.115; O -2.744 0.498 -0.077; H -3.364 4.253 -2.535; H -4.767 3.044 -4.225; H -5.220 0.597 -3.913; H -4.281 -0.598 -1.946; O -0.986 -0.212 -2.722; O 0.425 2.619 -1.283; O 1.907 -1.492 1.457; O -0.402 -2.828 -0.339; O -1.018 -0.872 2.581; O 2.077 -0.355 -2.002; O 2.317 1.755 0.574; O -0.784 2.180 1.758; H -1.986 2.678 0.317; H -1.930 0.021 -2.779; H -0.907 -1.105 -3.149; H -0.413 3.107 -1.184; H 0.545 2.455 -2.243; H 1.932 -1.192 2.387; H 2.836 -1.685 1.204; H -0.662 -3.192 0.529; H -1.152 -3.079 -0.924; H -1.833 -0.340 2.726; H -1.327 -1.805 2.502; H 1.875 0.255 -2.741; H 2.953 -0.078 -1.646; H 3.124 1.361 0.173; H 1.942 2.359 -0.096; H -0.008 2.355 2.344; H -1.515 1.914 2.346; O 1.641 -3.059 -2.189; H 1.026 -3.130 -1.425; H 1.863 -2.096 -2.216; O -0.736 -2.715 -3.755; H -1.433 -3.066 -3.162; H 0.110 -2.950 -3.315; O 1.242 -0.341 3.958; H 1.281 -0.716 4.850; H 0.341 -0.558 3.605; O -2.700 -3.401 -1.838; H -2.982 -4.321 -1.726; H -3.173 -2.888 -1.134; O -3.661 -1.963 0.268; H -3.332 -1.017 0.140; H -4.616 -1.893 0.411; O 4.056 -3.983 -1.294; H 3.161 -3.724 -1.634; H 3.940 -4.872 -0.924; O -1.993 -3.341 1.941; H -2.720 -2.933 1.408; H -2.411 -3.972 2.544; O 4.477 -2.062 0.563; H 5.172 -2.323 1.185; H 4.385 -2.813 -0.084; O -3.147 0.889 2.501; H -4.061 0.807 2.808; H -3.161 0.798 1.504; O 1.587 2.315 3.166; H 2.012 2.159 2.292; H 1.513 1.416 3.558; O 0.840 1.470 -3.764; H 0.808 1.694 -4.705; H 0.064 0.881 -3.583; O 4.359 0.352 -0.639; H 4.546 -0.513 -0.191; H 5.198 0.662 -1.008"}, {"species": "[Ba(C₆H₄O₂)(H₂O)₆]", "spin": "singlet", "coordination_number": 8, "shape": "distorted dodecahedral", "bonds_to_the_centre": [{"donor": "phenolic O of C₆H₄O₂", "B3LYP-D4_lengths_Å": [2.701, 2.725], "ωB97M-V_bond_orders": [0.04, 0.04]}, {"donor": "H₂O", "B3LYP-D4_lengths_Å": [2.801, 2.808, 2.827, 2.837, 2.94, 2.979], "ωB97M-V_bond_orders": [0.04, 0.04, 0.04, 0.04, 0.03, 0.03]}], "ωB97M-V_charges_e": {"Ba": 1.84, "C₆H₄O₂": -1.72, "H₂O, on average": -0.02}, "most_positive_proton": {"on": "O", "ωB97M-V_charge_e": 0.424, "B3LYP-D4_bond_length_Å": 0.97}, "ωB97M-V_levels_eV": {"highest filled": -6.914, "lowest empty": 0.335}, "ωB97M-V_dipole_D": 22.03, "ωB97M-V_SMD_solvation_energy_kJ_per_mol": -242.5, "B3LYP-D4_zero_point_energy_kJ_per_mol": 588.4, "symmetry_number": 0.5, "searched": {"relaxations by the learned potential": 176, "constitutions ranked by DFT": 26, "forms that DFT began to relax": 9}, "other_forms": [{"form": "[Ba(C₆H₄O₂)(H₂O)₅]", "spin": "singlet", "shape": "capped trigonal prismatic", "donors": {"phenolic O of C₆H₄O₂": 2, "H₂O": 5}, "free_energy_above_it_with_no_outer_waters_kJ_per_mol": {"ωB97M-V": -4.3, "PBE0-D3(BJ)": -5.4, "r²SCAN-D4": -0.7, "LC-ωPBE-D3(BJ)": -6.7}}], "B3LYP-D4_harmonic_wavenumbers_cm⁻¹": "20 24 29 32 37 40 42 44 53 56 71 93 98 109 111 116 118 126 139 147 157 165 175 188 194 199 201 215 242 247 270 276 297 303 320 322 386 408 475 488 507 528 582 588 603 750 765 786 858 861 896 926 937 967 1046 1104 1138 1226 1282 1287 1331 1458 1505 1576 1580 1581 1582 1583 1595 1598 1610 3008 3016 3145 3148 3162 3177 3743 3766 3766 3768 3820 3822 3832 3844 3846 3846", "B3LYP-D4_atoms_Å": "Ba 0.000 0.000 0.000; O 0.812 -1.780 -1.897; C 2.142 -1.870 -1.970; C 2.806 -2.181 -3.172; C 4.207 -2.260 -3.254; C 4.978 -2.022 -2.115; C 4.344 -1.705 -0.902; C 2.943 -1.621 -0.790; O 2.336 -1.307 0.356; H 2.193 -2.363 -4.061; H 4.684 -2.504 -4.208; H 6.070 -2.077 -2.160; H 4.940 -1.515 -0.003; O -0.722 -2.849 -0.085; O -1.030 -0.512 2.554; O 1.716 1.442 -1.739; O -2.395 0.010 -1.466; O 2.314 0.948 1.618; O -0.846 2.696 0.072; H -0.102 -2.655 -0.854; H -1.550 -3.152 -0.486; H -0.962 0.084 3.316; H -1.054 -1.403 2.936; H 2.352 0.863 -2.191; H 1.389 2.037 -2.432; H -2.810 0.795 -1.855; H -2.715 -0.734 -2.000; H 2.581 0.092 1.161; H 2.865 1.639 1.222; H -1.720 2.989 0.373; H -0.251 3.431 0.287", "forms_compared_with_outer_waters": {"about": "Each is from its own search, and as DFT left it. Their free energies are by ωB97M-V and the learned potential's vibrations, and are unsure by about 10 kJ/mol. ", "forms": [{"form": "[Ba(C₆H₄O₂)(H₂O)₆]", "spin": "singlet", "shape": "dodecahedral", "donors": {"phenolic O of C₆H₄O₂": 2, "H₂O": 6}, "free_energy_kJ_per_mol": 0}, {"form": "[Ba(C₆H₄O₂)(H₂O)₅]", "spin": "singlet", "shape": "pentagonal bipyramidal", "donors": {"phenolic O of C₆H₄O₂": 2, "H₂O": 5}, "free_energy_kJ_per_mol": 17}]}, "its_clusters_with_outer_waters": [{"hydrogen_bonds_given_to_the_outer_waters": 11, "hydrogen_bonds_taken_from_them": 8, "ωB97M-V_charge_on_them_e": 0.02, "B3LYP-D4_bonds_to_the_centre_Å": {"phenolic O of C₆H₄O₂": [2.672, 2.774], "H₂O": [2.807, 2.816, 2.85, 2.872, 2.967, 3.102]}, "ωB97M-V_chemical_potential_less_that_with_no_outer_waters_kJ_per_mol": -32.2}], "the_first_cluster's_B3LYP-D4_atoms_Å": "Ba 0.000 0.000 0.000; O 0.474 -1.989 -1.875; C 1.674 -2.602 -1.844; C 2.070 -3.499 -2.850; C 3.319 -4.139 -2.816; C 4.195 -3.886 -1.759; C 3.820 -2.992 -0.744; C 2.576 -2.335 -0.760; O 2.219 -1.475 0.205; H 1.375 -3.691 -3.672; H 3.598 -4.831 -3.616; H 5.171 -4.378 -1.716; H 4.500 -2.785 0.088; O -1.081 -2.905 0.134; O -0.799 -0.353 2.713; O -0.223 1.611 -2.299; O -2.838 -0.098 -0.426; O 1.919 1.985 0.508; O -1.440 2.418 0.939; H -0.498 -2.759 -0.655; H -1.989 -2.908 -0.230; H -1.749 -0.102 2.729; H -0.751 -1.328 2.886; H -0.105 1.003 -3.070; H -1.146 1.940 -2.319; H -3.063 0.680 -0.979; H -3.174 -0.908 -0.877; H 2.742 1.534 0.809; H 1.630 2.575 1.237; H -2.130 2.065 1.535; H -0.808 2.902 1.516; O -1.547 -3.096 -3.296; H -1.626 -2.567 -4.116; H -0.757 -2.719 -2.818; O 0.431 -0.367 -4.056; H -0.278 -0.704 -4.640; H 0.453 -1.001 -3.290; O 0.808 1.268 4.186; H 0.199 0.642 3.716; H 0.450 1.351 5.082; O 0.612 3.390 2.520; H 0.687 2.707 3.237; H 0.771 4.249 2.938; O -2.774 2.447 -1.536; H -2.381 2.707 -0.676; H -3.426 3.144 -1.775; O -3.312 0.648 2.157; H -3.356 0.289 1.236; H -4.205 0.579 2.525; O 2.298 -2.572 2.603; H 2.558 -1.864 3.211; H 2.298 -2.144 1.692; O -3.405 -2.552 -1.452; H -2.808 -2.775 -2.220; H -4.243 -3.012 -1.605; O -4.637 4.350 -2.307; H -4.282 5.254 -2.305; H -5.400 4.389 -1.709; O -0.406 -3.043 2.815; H -0.656 -3.116 1.867; H 0.578 -2.942 2.797; O 4.023 0.276 0.998; H 3.391 -0.453 0.709; H 4.248 0.068 1.916; O -1.681 -1.455 -5.602; H -2.479 -0.918 -5.729; H -1.496 -1.843 -6.472"}], "run_times": ["a search by a learned potential (OrbMol-v2, with a cheap continuum), with single points and forces by B3LYP-D4 in C-PCM water in PySCF, 2 runs (37 to 41 atoms): 1,657 to 2,493 s each on 8 vCPUs (AMD EPYC, Intel Xeon).", "relaxation of the likeliest forms by B3LYP-D4 in C-PCM water, in PySCF, 2 runs (37 to 41 atoms): 2,978 to 5,255 s each on 16 vCPUs (AMD EPYC).", "a search by a learned potential (OrbMol-v2, with a cheap continuum), with single points by B3LYP-D4 in C-PCM water in PySCF (3 atoms): 18 s on 8 vCPUs (AMD EPYC).", "relaxation of the likeliest forms by B3LYP-D4 in C-PCM water, in PySCF (3 atoms): 17 s on 4 vCPUs (AMD EPYC).", "vibrations by B3LYP-D4 in C-PCM water, in PySCF (3 atoms): 5 s on 4 vCPUs (AMD EPYC).", "def2-TZVPD single points in PySCF, in four functionals in SMD water, and in ωB97M-V also in C-PCM and a vacuum (3 atoms): 11 s on 4 vCPUs (AMD EPYC).", "def2-TZVPD single points in PySCF, in four functionals in SMD water, and in ωB97M-V also in C-PCM and a vacuum, 8 runs (28 to 38 atoms): 746 to 2,272 s each on 8 vCPUs (AMD EPYC, Intel Xeon).", "vibrations by B3LYP-D4 in C-PCM water, in PySCF, 2 runs (35 to 38 atoms): 1,302 to 1,637 s each on 32 vCPUs (AMD EPYC).", "vibrations by B3LYP-D4 in C-PCM water, in PySCF, 3 runs (28 to 32 atoms): 1,229 to 1,646 s each on 16 vCPUs (AMD EPYC, Intel Xeon).", "a search of outer waters by a learned potential (OrbMol-v2, with a cheap continuum), 5 runs (64 to 74 atoms): 1,473 to 1,805 s each on 32 vCPUs (AMD EPYC).", "relaxation with outer waters by B3LYP-D4 in C-PCM water, in PySCF, 5 runs (64 to 74 atoms): 1,140 to 2,124 s each on 32 vCPUs (AMD EPYC).", "def2-TZVPD single points in PySCF, in three functionals in SMD water, 2 runs (71 to 74 atoms): 1,313 to 1,570 s each on 60 vCPUs (AMD EPYC, Intel Xeon).", "vibrations with outer waters by B3LYP-D4 in C-PCM water, in PySCF, 9 runs (67 to 74 atoms): 3,662 to 7,405 s each on 32 vCPUs (AMD EPYC, Intel Xeon).", "a search for forms with more bound waters by a learned potential (OrbMol-v2, with a cheap continuum), with single points by B3LYP-D4 in C-PCM water in PySCF (34 atoms): 201 s on 8 vCPUs (Intel Xeon).", "def2-TZVPD single points in PySCF, in three functionals in SMD water, 3 runs (64 to 70 atoms): 2,319 to 2,897 s each on 32 vCPUs (AMD EPYC, Intel Xeon)."]}